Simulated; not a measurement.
{"formula": "BaGe4O9", "space_group": "P321", "property": "Seebeck coefficient against doping and temperature", "of": {"carriers": "holes"}, "method": {"name": "Boltzmann equation at a constant relaxation time, on HSE06's bands with spin–orbit coupling, as our own script fitted them to its levels and r²SCAN's", "program": "The DFT code and BoltzTraP2 26.3.1", "known_error": "In our only tests with gaps over 1 eV in r²SCAN, on three oxides and TiCoSb, whose gaps reach 2.2 eV, it fell short of all 14 measured coefficients, typically by a third. Our checks add no k-points between the lines that a note describes, so a value can occasionally be off by several times what they show, above all where many bands cross near an edge, as in a supercell."}, "notes": ["Each mass is that of one parabolic band with as many holes and the same conductivity or Seebeck coefficient.", "While one sign of carrier conducts, the coefficient depends on how the relaxation time changes with energy, and not on its length. The second set of values has scattering in proportion to the density of states, which in doped crystals missed measurements by more, nearly always falling short, and sometimes had the wrong sign.", "Doping only moves the Fermi level in the static crystal's bands, which is crude at 10²¹ per cm³. Phonon drag and polarons are left out, and whether the crystal can be so doped or so heated isn't calculated.", "The remaining notes are on the crystal's structure and ground state.", "The gap in r²SCAN is typically 20 to 30% too narrow, by our tests."], "caution": "Some of these results are doubtful; see the notes after them.", "structure": {"cell": {"a": 11.649, "c": 4.755}, "sites": [["Ba", "3e", 0.332, 0, 0], ["Ge", "1a", 0, 0, 0], ["Ge", "2d", "1/3", "2/3", 0.1011], ["Ge", "3f", 0.821, 0, 0.5], ["Ge", "6g", 0.1498, 0.6625, 0.5916], ["O", "3f", 0.5179, 0, 0.5], ["O", "6g", 0.0636, 0.1518, 0.2352], ["O", "6g", 0.1115, 0.7868, 0.6916], ["O", "6g", 0.182, 0.5885, 0.8752], ["O", "6g", 0.2502, 0.5137, 0.3256]], "relaxed_in": "r²SCAN", "starting_structure": "a calculated one from the Materials Project"}, "values": {"net_doping_per_cm3": [1e+18, 1e+19, 1e+20, 1e+21], "seebeck_coefficient_microvolt_per_K": {"300 K": [757, 558, 361, 173], "600 K": [808, 610, 411, 211], "900 K": [834, 635, 437, 237]}, "seebeck_coefficient_with_scattering_by_density_of_states_microvolt_per_K": {"300 K": [696, 498, 301, 121], "600 K": [776, 578, 380, 185], "900 K": [813, 614, 416, 218]}, "seebeck_coefficient_by_axis_microvolt_per_K": {"a": {"300 K": [750, 551, 354, 163], "600 K": [815, 616, 418, 221], "900 K": [866, 668, 470, 274]}, "c": {"300 K": [757, 559, 362, 174], "600 K": [808, 609, 411, 211], "900 K": [832, 633, 434, 234]}}, "conductivity_over_relaxation_time_1e18_per_ohm_m_s": {"300 K": [0.0068, 0.068, 0.67, 6.2], "600 K": [0.0046, 0.046, 0.46, 4.3], "900 K": [0.0033, 0.033, 0.33, 3.1]}, "conductivity_over_relaxation_time_by_axis_1e18_per_ohm_m_s": {"a": {"300 K": [0.00059, 0.0059, 0.058, 0.52], "600 K": [0.00039, 0.0039, 0.039, 0.36], "900 K": [0.00031, 0.0031, 0.031, 0.29]}, "c": {"300 K": [0.019, 0.19, 1.9, 18], "600 K": [0.013, 0.13, 1.3, 12], "900 K": [0.0094, 0.094, 0.93, 8.8]}}, "fermi_level_below_the_valence_band_top_eV": {"300 K": [-0.17, -0.11, -0.05, 0.02], "600 K": [-0.39, -0.27, -0.16, -0.03], "900 K": [-0.64, -0.46, -0.28, -0.09]}, "conductivity_mass_in_electron_masses": {"300 K": [4.1, 4.1, 4.2, 4.5], "600 K": [6.1, 6.1, 6.1, 6.6], "900 K": [8.4, 8.4, 8.5, 9.0]}, "seebeck_mass_in_electron_masses": {"300 K": [7.7, 7.7, 7.7, 7.6], "600 K": [5.7, 5.7, 5.7, 5.3], "900 K": [4.6, 4.6, 4.6, 4.4]}, "highest_power_factor_over_relaxation_time_1e10_W_per_m_K2_s": {"300 K": 19, "600 K": 19, "900 K": 17}, "doping_at_that_power_factor_per_cm3": {"300 K": 1e+21, "600 K": 1e+21, "900 K": 1e+21}, "seebeck_coefficient_at_that_power_factor_microvolt_per_K": {"300 K": 173, "600 K": 211, "900 K": 237}, "gap_of_these_bands_eV": 5.2}, "ground_state": {"method": "r²SCAN", "program": "dft", "energy_above_hull_meV_per_atom": 0, "magnetic_order": "none"}, "notes_on_the_results": {"notes": ["The bands are r²SCAN's, corrected by a fit to HSE06's own levels at 36 k-points. Near the edges the fit misses a point that is left out of it by about 3 meV, on average.", "The bands have a gap of 5.20 eV, against a gap of 4.04 eV in r²SCAN with spin–orbit coupling.", "Within 0.3 eV of their top, the valence bands have maxima at Γ (one valley), at K (one valley, 0.03 eV lower), at a point near k = (0.33, 0.33, 0.31) (2 valleys, 0.05 eV lower), at a point near k = (0, 0, 0.33) (2 valleys, 0.07 eV lower) and further off at other points. Here k is in the reciprocal axes of the conventional cell. Valleys with a barrier of under 15 meV between them count as one. Where two bands cross, the interpolation can make the crossing look like a valley.", "The sums count the calculated bands' states within 1.2 eV of the band edges, with BoltzTraP2's limit on the Fermi function's argument (fd._FD_XMAX) set to 60. For the second set, our script finds the mean squared velocity at each energy in bins of 0.005 meV, on up to eight randomly shifted k-meshes.", "BoltzTraP2 interpolated the bands from 489 k-points that symmetry leaves distinct, and misses further points near the edges by about 2 meV. The crystal's lattice planes lie up to 10.1 Å apart, so each k-point near a band edge was put on a line of 16 across the zone, at right angles to those planes. As a check, the sums were repeated with lines of half as many, with other random shifts. That changes the given tables of Seebeck coefficients and conductivities by 2% or less, with a coefficient's size taken as at least 86 μV/K and at most 500.", "The values without an axis are for grains of all orientations side by side. It can conduct under 5% as well in the plane of a and b as it does at best, so the coefficient there is of little use.", "The highest power factor is sought among the dopings of 10¹⁷ to 10²¹ per cm³ that give the coefficient the carriers' own sign, and leave the Fermi level within 0.5 eV of the gap. At 300, 600 and 900 K it is still rising at one of those limits."]}, "run_times": {"this_property": ["r²SCAN+SOC single point with band energies, 5 runs (42 atoms, 20 k-points): from 42 s (bands at 6 k-points) to 1.9 min (bands at 31 k-points) on 16 vCPUs (AMD EPYC), summing to 6.5 min.", "Gaussian-process model of a hybrid's correction to the bands, 3 runs: 1 s each on 4 vCPUs (AMD EPYC), summing to 3 s.", "HSE06+SOC single point with band energies, 5 runs (42 atoms, 16 k-points, bands at 6 k-points, light settings): 39 to 44 min each on 8 vCPUs (AMD EPYC), summing to 3.4 h.", "r²SCAN+SOC single point with band energies, 10 runs (42 atoms, 20 k-points): from 3.0 min (bands at 44 k-points) to 8.0 min (bands at 43 k-points) on 16 vCPUs (Intel Xeon), summing to 59 min.", "BoltzTraP2, band interpolation and Boltzmann transport, 2 runs (42 atoms, 56 bands): 45 s (219 irreducible k-points) and 48 s (489 irreducible k-points) on 4 vCPUs (AMD EPYC).", "BoltzTraP2, band interpolation and search for valleys (42 atoms, 56 bands, 59 irreducible k-points): 3 s on 4 vCPUs (AMD EPYC).", "Together these used 45 vCPU-hours."]}}